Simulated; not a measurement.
{"formula": "Ba2SnO4", "space_group": "I4/mmm", "property": "barrier to an ion's migration", "of": {"ion": "O", "charge": -2, "mechanism": "vacancy", "path": "the easiest that leads in all three directions"}, "method": {"name": "r²SCAN in a supercell, on paths from nudged elastic bands in the learned potential PET-MAD", "program": "The DFT code, with UPET 0.3.1 and ASE 3.30 for the paths", "known_error": "For doubly charged ions in crystals without moments we have compared only four barriers with measurements, which plain r²SCAN missed by 0.1 to 0.3 eV, three of them too low."}, "notes": ["The barrier is the least energy, above the lowest form of one isolated vacancy, at which the hops that were found join into one network in three directions. The energy to make the vacancy, its binding to other defects, and zero-point motion are left out.", "The supercell has 63 atoms and repeats every 11.1 Å, with the crystal's lattice held. The vacancy is made by removing O²⁻, against a uniform background charge, so no polaron goes with it.", "The potential's own values come from structures that the learned potential PET-MAD relaxed and DFT didn't. The potential was trained on r²SCAN, and has no notion of charge.", "Within one search, any second potential only recalculates the energies, with no atom moved, and its figures aren't given here.", "An element's sites are numbered in the order in which the structure lists them.", "Fixed settings of the search for hops, unless a run says otherwise: BFGS relaxes the defect's forms to 0.015 eV/Å or for 150 steps, whichever comes first. A band starts with 5 to 9 images between its ends, and has springs of 1 eV/Å² and the improved tangent. FIRE moves it to 0.3 eV/Å or for 25 steps, and then, with its top image climbing and looser limits for the others, to 0.04 eV/Å or for 80 steps. A band that passes a resting place is split there. A top image that hasn't settled is then moved on its own, by BFGS. A hop is given up if its ends relax to other places, if over 0.12 eV/Å is left on its top image, or if an atom jumps over 2.2 Å between images. In a larger cell BFGS relaxes each form and saddle to 0.01 eV/Å or for 110 steps, with a saddle kept from moving along its band. Any band still running 120 minutes into the search is stopped, and so is any relaxation at 180 minutes.", "Fixed settings of DFT's correction of a hop: it takes up to 10 quasi-Newton steps, which start from the potential's force constants and move no atom over 0.2 Å. They end once the next is predicted to change the energy by under 0.02 eV, or 0.06 after the last that is allowed, and that change is added. A saddle whose first forces reach 0.15 eV/Å (rms) is also tested by a step off it, if any step is left.", "The values leave out spin–orbit coupling.", "The remaining notes are on the crystal's structure and ground state.", "The gap in r²SCAN is typically 20 to 30% too narrow, by our tests."], "caution": "Some of these results are doubtful; see the notes after them.", "structure": {"cell": {"a": 4.158, "c": 13.315}, "sites": [["Ba", "4e", 0, 0, 0.3539], ["Sn", "2a", 0, 0, 0], ["O", "4c", 0, 0.5, 0], ["O", "4e", 0, 0, 0.1552]], "relaxed_in": "r²SCAN", "starting_structure": "a measured one from the Crystallography Open Database"}, "values": {"barrier_in_all_three_directions_eV": 2.09, "hops_calculated_in_DFT": [{"between": "O2 and O2", "length_Å": 3.88, "saddle_above_the_lowest_form_eV": 2.09}], "energy_above_the_lowest_form_eV": {"O2": 0.0, "O1": 0.06}, "neighbours_of_the_moving_ion": {"at_the_limiting_saddle": "4 Ba at 2.35 to 2.75 Å and 4 O at 3.06 to 3.35 Å", "nearest_other_atom_there": "Sn at 3.90 Å", "nearest_Ba_there_had_they_not_moved": "2.19 to 2.91 Å", "nearest_Ba_when_it_is_on_its_lattice_site": "5 at 2.65 to 2.94 Å"}, "by_the_learned_potential_alone": {"barrier_in_all_three_directions_without_size_correction_eV": null, "energies_along_the_limiting_hop_without_size_correction_eV": [0.0, 0.2, 1.14, 1.86, 2.03, 1.87, 1.14, 0.19, 0.01], "limiting_hop_bows_by_Å": 0.9}}, "ground_state": {"method": "r²SCAN", "program": "dft", "energy_above_hull_meV_per_atom": 0, "magnetic_order": "none"}, "notes_on_the_results": {"notes": ["As the potential relaxes it in this supercell, without DFT, the vacancy is lowest at O2. It is 0.04 eV higher at O1.", "The path also needs 1 other kind of hop, with a lower saddle, which this calculation left to the potential.", "The barrier isn't corrected for the strain between the defect and its periodic copies, which is often worth 0.1 eV. The potential's correction, from a cell of 252 atoms (17.6 Å), wasn't applied, since its energies, on structures that it relaxed and DFT didn't, shift there against each other by up to 0.16 eV, which is more than strain would explain, so the cell's size may matter more than usual. By a sum over point charges, the charge's interaction with its copies makes the barrier too high by about 0.8 eV divided by the static permittivity, which wasn't calculated.", "On the potential's vacancy and saddle, r²SCAN found forces of 0.17 eV/Å (rms). Relaxing them in r²SCAN moved atoms by up to 0.04 Å. That took 1 step for the vacancy and 1 step for the saddle.", "The easiest path, which crosses the crystal in the ab plane, takes 0.59 eV, by a calculation that rests partly on structures which only the potential relaxed.", "The potential's own barrier has no value, since the top of a hop that may decide the barrier changes from 0.75 to 0.59 eV between supercells of 63 and 252 atoms. Taken as they stand, its energies give 2.03 eV in this supercell.", "The search follows a limited number of forms and hops, and can miss a lower path. Of 8 candidate hops, 5 were followed to a saddle."]}, "run_times": {"this_property": ["The learned potential PET-MAD, relaxations and nudged elastic bands for a vacancy's hops (62 atoms, at least 5 paths, minima and saddles relaxed again with 251 atoms): 5.5 min on 16 vCPUs (AMD EPYC).", "The learned potential PET-MAD, finite-difference Hessian to precondition DFT's steps, 3 runs (62 atoms): 50 to 67 s each on 4 vCPUs (AMD EPYC), summing to 2.8 min.", "r²SCAN single point, 7 runs (62 atoms, 1 k-point, charged cell): 13 to 19 s each on 4 vCPUs (AMD EPYC), summing to 1.9 min.", "Together these used 1.8 vCPU-hours."]}}